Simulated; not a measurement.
{"formula": "Cu2HgSiTe3Se", "space_group": "Cm", "property": "spin–orbit splittings at the band edges", "method": {"name": "r²SCAN with spin–orbit coupling", "program": "dft", "known_error": "In our tests on 11 semiconductors with no atom heavier than tellurium, r²SCAN's split-off energies were typically 5% under the measured ones (in Carrier and Wei, arXiv:cond-mat/0403409), while its gaps are usually too narrow, and its spin splittings have had only one test against measurement (Sakano et al., arXiv:1205.3005)."}, "notes": ["The bands, and so the gap, were made self-consistent with spin–orbit coupling, with no atom moved.", "The ground state's gap with the coupling is from another run, whose band edges were sought in another way.", "Coordinates of k are in the reciprocal axes of the conventional cell.", "The remaining notes are on the crystal's structure and ground state.", "r²SCAN+rVV10 puts Cu's and Ag's filled d levels too high, so such a compound's gap is typically 0.6 to 1.1 eV too narrow, and can close.", "With spin–orbit coupling a gap in r²SCAN+rVV10 is usually too narrow, so it needn't be nearer the real one than the gap without."], "caution": "Some of these results are doubtful; see the notes after them.", "values": {"r²SCAN_gap_without_the_coupling_eV": 0.16, "r²SCAN_gap_with_the_coupling_eV": 0.06, "valence_top_at": "near k = (0.02, 0, −0.02)", "conduction_bottom_at": "near k = (0.99, 0.01, −0.49)", "valence_spin_splitting_meV": 16, "valence_spin_splitting_coefficient_α_eV_Å": 1.0, "conduction_spin_splitting_meV": 16, "conduction_spin_splitting_coefficient_α_eV_Å": 0.97}, "structure": {"cell": {"a": 8.51, "b": 8.543, "c": 7.121, "beta": 126.05}, "sites": [["Cu", "4b", 0, 0.2365, 0], ["Hg", "2a", 0.5011, 0, 0.4891], ["Si", "2a", 0.0069, 0, 0.4757], ["Te", "2a", 0.6368, 0, 0.2091], ["Te", "4b", 0.1328, 0.2275, 0.7585], ["Se", "2a", 0.0989, 0, 0.2275]], "relaxed_in": "r²SCAN+rVV10", "starting_structure": "a calculated one from the Open Quantum Materials Database"}, "ground_state": {"method": "r²SCAN+rVV10", "program": "dft", "energy_above_hull_meV_per_atom": 23, "magnetic_order": "none"}, "notes_on_the_results": {"notes": ["In so narrow a gap the coupling may have inverted the bands, which this calculation doesn't check.", "r²SCAN's gap with the coupling, 0.06 eV, is well under HSE06's with spin–orbit coupling, 0.56, which can make the spin splittings many times too large.", "Without the coupling, the valence edge at Γ has three levels within 196 meV. With it, the second pair of levels there lies 127 meV lower than the first, and the third 481 meV lower. The closest fit to one threefold level has a split-off energy of 395 meV. That doesn't count as a value, since the coupling may have carried them past the other edge.", "Without the coupling, the conduction edge isn't a threefold level that lies clear of the other bands, so it gets no split-off energy.", "Spins at the valence edge: the band's two branches lie 16 meV apart. The edge lies 0.016 Å⁻¹ from Γ, where time reversal makes them meet, and 5.0 meV higher than the band there. Near Γ they part by 2αk, with a linear coefficient α of 1.00 eV Å along [3 0 2], 0.72 along [0 1 0], and next to nothing at right angles to both. The spins circle round the point at right angles to k, in Rashba's pattern. Their component along any one axis makes up at most 60% of their squared length, with each direction of k weighted by its splitting squared. By the same measure, Rashba's pattern makes up 87%.", "Spins at the conduction edge: the band's two branches lie 16 meV apart. The edge lies 0.011 Å⁻¹ from the zone-boundary point k = (1, 0, −0.5), where time reversal makes them meet, and 4.1 meV lower than the band there. Near that point they part by 2αk, with a linear coefficient α of 0.97 eV Å along [0 1 0], 0.15 roughly along [3 0 1], and next to nothing at right angles to both. The spins keep mostly to one axis, along [3 0 1]. Their component along it makes up 98% of their squared length, with each direction of k weighted by its splitting squared. By the same measure, Rashba's pattern makes up 65%."]}, "run_times": {"this_property": ["r²SCAN single point, 2 runs (8 atoms): 12 s (48 k-points) and 28 s (200 k-points) on 4 vCPUs (AMD EPYC).", "r²SCAN single point with band energies (8 atoms, 5×5×5 k-mesh, bands at 172 k-points): 15 s on 16 vCPUs (AMD EPYC).", "r²SCAN single point with band energies, 2 runs (8 atoms, 5×5×5 k-mesh): 20 s (bands at 10 k-points) and 20 s (bands at 5 k-points) on 4 vCPUs (AMD EPYC).", "r²SCAN+SOC single point with band energies (8 atoms, 75 k-points, with a search for the band edges over many further k-points): 63 s on 16 vCPUs (AMD EPYC).", "Together these used 26 vCPU-minutes."]}}